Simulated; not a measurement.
{"formula": "W2SeS3", "space_group": "Pm", "property": "Pockels effect", "method": {"name": "r²SCAN perturbation theory for χ⁽²⁾, the Raman tensors and the Born charges, and r²SCAN+rVV10 finite displacements for the vibrations at Γ, in a clamped cell at 0 K and at low optical frequency", "program": "The DFT code, with our own scripts for combining those by Veithen, Gonze and Ghosez's formula", "known_error": "In our tests on three crystals whose gaps in r²SCAN are under 1.5 eV, CdSe's r was 0.9 times the measured one, GaAs's 1.4 times, and CuCl's had the wrong sign."}, "notes": ["r is in Voigt's notation, with x along a, y along b and z normal to both. Symmetry gives the entries that aren't listed, and all change sign in the inverted crystal.", "Each largest value is over all polarisations of the light and directions of the field. The field's sense, which isn't given, is the one that makes r positive, and its parts' signs follow that.", "A field E changes the refractive index n by −n³rE/2.", "The electrons' and the ions' parts are given for the six largest entries only.", "The values leave out spin–orbit coupling.", "The remaining notes are on the crystal's structure and ground state.", "The gap in r²SCAN+rVV10 is typically 20 to 30% too narrow, by our tests.", "With spin–orbit coupling a gap in r²SCAN+rVV10 is usually too narrow, so it needn't be nearer the real one than the gap without."], "caution": "The crystal's structure or ground state is in some doubt; see the notes after the results.", "structure": {"cell": {"a": 5.544, "b": 3.204, "c": 7.343, "beta": 120.31}, "sites": [["W", "1a", 0, 0, 0], ["W", "1b", 0.4943, 0.5, 0.9994], ["Se", "1a", 0.8442, 0, 0.2696], ["S", "1a", 0.5032, 0, 0.758], ["S", "1b", -0.0016, 0.5, 0.7539], ["S", "1b", 0.3274, 0.5, 0.2443]], "relaxed_in": "r²SCAN+rVV10", "starting_structure": "a calculated one from the Open Quantum Materials Database"}, "values": {"largest_r_pm_per_V": 0.83, "largest_n3r_pm_per_V": 27.5, "largest_n3r_over_the_permittivity_along_the_field_pm_per_V": 2.06, "of_the_largest_r": {"light_polarised": "at θ = 1° from z and φ = 180° from x", "field": "at θ = 1° from z and φ = 180° from x", "electrons_part_pm_per_V": 0.65, "ions_part_pm_per_V": 0.19, "clamped_permittivity_along_the_field": 5.73, "vibrations_that_give_most": [{"frequency_cm-1": 264, "part_pm_per_V": 0.16, "kinetic_energy": "69% on Se and 21% on W"}, {"frequency_cm-1": 429, "part_pm_per_V": -0.11, "kinetic_energy": "81% on S and 18% on W"}, {"frequency_cm-1": 413, "part_pm_per_V": 0.05, "kinetic_energy": "92% on S"}]}, "of_the_largest_n3r": {"light_polarised": "at θ = 88° from z and φ = 62° from x", "field": "at θ = 89° from z and φ = 55° from x", "refractive_index": 3.687, "r_pm_per_V": 0.55, "electrons_part_pm_per_V": 0.48, "ions_part_pm_per_V": 0.07, "vibrations_that_give_most": [{"frequency_cm-1": 350, "part_pm_per_V": 0.03, "kinetic_energy": "76% on S and 24% on W"}, {"frequency_cm-1": 367, "part_pm_per_V": 0.01, "kinetic_energy": "85% on S and 13% on W"}]}, "of_the_largest_n3r_over_the_permittivity": {"light_polarised": "at θ = 88° from z and φ = 63° from x", "field": "at θ = 54° from z and φ = 54° from x", "refractive_index": 3.688, "r_pm_per_V": 0.45, "electrons_part_pm_per_V": 0.41, "ions_part_pm_per_V": 0.05, "clamped_permittivity_along_the_field": 11.0, "vibrations_that_give_most": [{"frequency_cm-1": 350, "part_pm_per_V": 0.02, "kinetic_energy": "76% on S and 24% on W"}, {"frequency_cm-1": 264, "part_pm_per_V": -0.01, "kinetic_energy": "69% on Se and 21% on W"}]}, "r_pm_per_V": {"r33": -0.83, "r21": 0.54, "r62": 0.54, "r11": -0.5, "r42": 0.06, "r51": 0.05, "r31": 0.02, "r13": 0.01, "r53": 0.01, "r23": 0.01}, "electrons_parts_pm_per_V": {"r33": -0.65, "r21": 0.47, "r62": 0.47, "r11": -0.45, "r42": 0.08, "r51": 0.05}, "ions_parts_pm_per_V": {"r33": -0.19, "r21": 0.07, "r62": 0.07, "r11": -0.06, "r42": -0.02, "r51": -0.01}, "refractive_indices_for_light_polarised": {"at θ = 0° from z and φ = 0° from x": 2.388, "along a": 3.688, "along b": 3.691}}, "ground_state": {"method": "r²SCAN+rVV10", "program": "dft", "energy_above_hull_meV_per_atom": 3, "magnetic_order": "none"}, "notes_on_the_results": {"notes": ["The electrons' response keeps r²SCAN's own gap, which is about 1.3 eV on its k-mesh, though a mesh can miss the band edges. The cell is clamped, as above its acoustic resonances, so the part that a piezoelectric strain adds is left out.", "The remaining notes are on the crystal's structure and ground state.", "The crystal's relaxation moved far from the starting structure."]}, "run_times": {"this_property": ["r²SCAN DFPT Raman tensors and χ⁽²⁾ with their ground state (6 atoms, 112 k-points, 945-point k-mesh for the density and further k-points of its own for the field's response): 3.1 min on 16 vCPUs (AMD EPYC).", "r²SCAN+rVV10 finite-difference Γ-point phonons with their ground state (6 atoms, 140 k-points): 40 s on 16 vCPUs (AMD EPYC).", "r²SCAN DFPT permittivity and Born charges with their ground state (6 atoms, 140 k-points, further k-points of its own for the field's response): 21 s on 16 vCPUs (AMD EPYC).", "Together these used 66 vCPU-minutes."]}}